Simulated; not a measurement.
{"formula": "IrS2", "space_group": "Pnma", "property": "a U for most anions' p and metals' d shells, and the gap", "method": {"name": "ACBN0, starting from the crystal as relaxed in r²SCAN", "program": "Octopus 16.4; Quantum ESPRESSO 7.5", "run_in": "PBEsol+U by ACBN0", "as_run": ["Octopus calculated a U, less its J, for each shell below, from its own orbitals and occupations by ACBN0, self-consistently in PBEsol, without spin or spin–orbit coupling and with no atom moved."], "by_quantity": ["band gap: PBEsol with ACBN0's U's"], "in_general": "ACBN0 gives most anions' p shells and most metals' filled or filling d shells a U, from their Hartree–Fock energy, self-consistently in PBEsol without spin–orbit coupling. Its orbitals aren't orthogonalised, which can change gaps by 1 eV. A magnet starts from its ground state's order, and its orbitals' states aren't searched. On 67 crystals, four magnetic, our tests missed measured gaps by 0.5 eV on average, and by up to 2.4. Octopus calculates the U's and the bands, and Quantum ESPRESSO checks the gap with the same U's. Our own scripts read the gaps from them."}, "notes": ["Octopus calculated a U, less its J, for each shell below, from its own orbitals and occupations by ACBN0, self-consistently in PBEsol, without spin or spin–orbit coupling and with no atom moved.", "The band edges were sought on the k-mesh, and at the ground state's own edges and nearest valleys.", "The pseudopotential of Ir was made with PBE."], "values": {"band_gap_by_ACBN0_in_eV": 0.58, "mean_U_of_the_most_electronegative_anion's_p_shell_by_ACBN0_in_eV": 3.0}, "structure": {"cell": {"a": 19.947, "b": 3.58, "c": 5.655}, "sites": [["Ir", "4c", 0.0773, 0.25, 0.0733], ["Ir", "4c", 0.3039, 0.25, 0.0588], ["S", "4c", 0.1236, 0.25, 0.4531], ["S", "4c", 0.2633, 0.25, 0.6793], ["S", "4c", 0.3591, 0.25, 0.4366], ["S", "4c", 0.4914, 0.25, 0.7232]], "relaxed_in": "r²SCAN", "starting_structure": "a measured one from the Crystallography Open Database"}, "notes_on_the_results": {"notes": ["Hubbard U: Ir1 5d 2.61, Ir2 5d 2.80, S1 3p 2.56, S2 3p 3.73, S3 3p 3.47 and S4 3p 2.05 eV. No other shell gets one. A state counts towards a U by its share on that shell, so the U is smaller, often by half, where the shell's band mixes with another.", "Band gap: those U's give 0.58 eV (Quantum ESPRESSO, which checks it, gives 0.59 eV). It is indirect, and the least direct one is 0.66 eV. In plain PBEsol, on the same structure, the gap is 0.50 eV."]}, "run_times": {"this_calculation": ["Octopus, PBEsol ACBN0 self-consistent DFT+U ground state with a second run without U (24 atoms, 32 k-points, 22×34×118 real-space grid): 3.7 h on 32 vCPUs (Intel Xeon)."]}}